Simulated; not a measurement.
{"formula": "RbHgIrF6", "space_group": "P312", "property": "refractive index and optical absorption", "method": {"name": "r²SCAN with spin–orbit coupling, by independent particles, with the shift that would give HSE06's gap without the coupling, and without excitons, local fields or phonons", "program": "dft", "known_error": "In our tests it missed 15 measured gaps of compounds of Tl, Pb or Bi by 0.4 eV on average, mostly too low, and eight refractive indices were 4% too high."}, "notes": ["Each transition is smeared by 0.1 eV, which limits how well an onset is placed.", "The onsets share the error of HSE06's gap. We have no test on such crystals, and in our tests on nine compounds of Pd, Pt or Ir without moments, none an oxide, fluoride or chloride, HSE06 missed the measured gap by 0.3 eV on average, either way.", "The remaining notes are on the crystal's structure and ground state.", "In our tests on compounds of Rh, Ir, Pd, Pt or Au with oxygen or a halogen, the gap in r²SCAN was typically 30 to 50% narrower than HSE06's, which may itself be too wide.", "With spin–orbit coupling a gap in r²SCAN is usually too narrow, so it needn't be nearer the real one than the gap without."], "caution": "Some of these results are doubtful; see the notes after them.", "values": {"refractive_index_at_long_wavelengths": 1.75, "electronic_permittivity": 3.08, "refractive_index_at_589_nm": 2.16, "refractive_index_at_589_nm_by_polarisation": {"across c": 2.47, "along c": 1.56}, "birefringence_at_long_wavelengths": 0.322, "birefringence_at_589_nm": 0.904, "abbe_number": null, "onset_of_direct_absorption_at_1_per_μm_eV": 1.98, "onset_above_band_gap_eV": 0.16, "onset_of_direct_absorption_at_10_per_μm_eV": 2.28, "direct_absorption_at_589_nm_per_μm": 5.0, "efficiency_of_an_ideal_solar_cell_0.5_μm_thick_by_direct_absorption_percent": 20.4}, "structure": {"cell": {"a": 5.971, "c": 5.59}, "sites": [["Rb", "1a", 0, 0, 0], ["Hg", "1d", "1/3", "2/3", 0.5], ["Ir", "1f", "2/3", "1/3", 0.5], ["F", "6l", 0.386, 0.0447, 0.6865]], "relaxed_in": "r²SCAN", "starting_structure": "a calculated one from the Alexandria database"}, "ground_state": {"method": "r²SCAN", "program": "dft", "energy_above_hull_meV_per_atom": 52, "magnetic_order": "none"}, "notes_on_the_results": {"notes": ["Every transition is moved up by 1.11 eV, which without the coupling would make the least direct gap 2.29 eV, as in HSE06. The coupling narrows r²SCAN's least direct gap by 0.31 eV, to 0.87 eV, which the shift makes 1.98 eV. It narrows r²SCAN's band gap by 0.38 eV, and the same change turns the 2.20 eV in HSE06 into 1.82 eV.", "Some polarisation reaches 1 per μm at 1.98 eV, but from 3.62 to 4.13 eV none does, and only at 5.70 eV do they all. By axis, it is first reached at 1.98 eV across c and 5.64 eV along c. In between, the strongest absorption falls back to 0.00 per μm, at 3.80 eV.", "Up to 9 eV, the mean ε₂, smoothed by 0.1 eV, has peaks of 3.6 at 2.5 eV, 2.2 at 3.2 eV and 2.0 at 7.2 eV.", "Light of 589 nm lies above the direct gap, so the index there is the real part of a complex one, which we haven't tested and which can change fast with the wavelength. The mean index doesn't rise from 656 nm to 486, where it is 2.04 and 1.80, so it has no Abbe number.", "The mean indices, the absorption, its onsets and the efficiency are from n and k averaged over the three principal polarisations, whose permittivities are the eigenvalues of the complex tensor. The electronic permittivity is the mean of those eigenvalues in the static limit, and so needn't be the mean index squared. At 589 nm the three polarisations have indices of 1.56, 2.47 and 2.47, and coefficients 4πk/λ of 0.20, 7.4 and 7.4 per μm. Where the polarisations differ much, a real film or powder can be far from their mean, depending on its grains' size and orientation.", "Sunlight (AM1.5G) offers 19.1 mA/cm² above the band gap of 1.82 eV, of which a film 500 nm thick on a mirror, with no reflection at its front, absorbs 14.7 by direct transitions. With only the radiative loss of a perfect absorber with that gap, a film's efficiency would be 20.4%. That is as uncertain as the absorption near the edge.", "Without the coupling, by the same functional and shift, absorption would reach 1 per μm at 2.29 eV, which is 0.09 eV above its band gap of 2.20 eV; the index at 589 nm would be 1.98; a film's efficiency would be 14.0%.", "The shift exceeds the unshifted direct gap with the coupling, so the strength of the absorption near the edge is uncertain."]}, "run_times": {"this_property": ["r²SCAN single point (9 atoms, 7×7×7 k-mesh): 18 s on 4 vCPUs (Intel Xeon).", "HSE06 single point (9 atoms, 96 k-points): 19 s on 16 vCPUs (Intel Xeon).", "r²SCAN+SOC single point with band energies (9 atoms, 4×4×4 k-mesh, with a search for the band edges over many further k-points): 11 s on 16 vCPUs (Intel Xeon).", "r²SCAN+SOC single point with independent-particle optics (9 atoms, 324 k-points, 8,748-point k-mesh for the optics, 168 bands): 11 min on 16 vCPUs (Intel Xeon).", "r²SCAN single point with independent-particle optics (9 atoms, 324 k-points, 8,748-point k-mesh for the optics, 84 bands): 2.2 min on 16 vCPUs (Intel Xeon).", "r²SCAN single point with independent-particle optics (9 atoms, 5×5×5 k-mesh, 84 bands, k·p interpolation between the k-points): 46 s on 4 vCPUs (Intel Xeon).", "Together these used 3.6 vCPU-hours."]}}